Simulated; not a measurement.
{"material": "amorphous SiO₂/largely crystalline HfO₂ with an oxide layer of Gd, at 3.6×10¹⁴ cations/cm²", "family": "thinner and thicker dipole layers between amorphous silica and largely crystalline hafnia", "design": {"dopant": "Gd", "codopant": null, "share": 50, "cations": 4}, "added_cations_1e14_per_cm2": {"Gd": 3.63}, "method": "Learned potentials made this structure. NEP89 quenched the two films, and PET-MAD relaxed them, and then, with every mass set to 25 u, melted the middle of the stack at 5000 K, held it at 3200 K for 4.5 ps, cooled it to 1400 K in 9 ps and then to 100 K, and relaxed it. r²SCAN in VASP at 420 eV (PAW, Γ point, dipole correction) then relaxed it for up to 12 steps, towards 0.12 eV/Å. Atoms tagged 0 stayed where the potentials put them, and those tagged 2 moved as one body. A threshold shift is the vacuum step of a blank, which is the same stack with a layer of HfO₂, less this stack's. The learned potential is poor for open 4f shells, so it melted Y in place of Gd, and only the DFT relaxation tells the two apart. There Gd is trivalent, with its 4f electrons held in the core, so their levels are left out of the gap. Our DFT code has no PAW file of Eu, Gd or Yb with 4f in the core, so VASP calculated these cells. The undoped ones are our DFT code's. The blank's layer has as many cations as this one. What HSE06 adds to the blank is taken from a blank with eight. No cell was tested for whether bonds still join the silica to the hafnia.", "check_against_measurements": "At this dose the method failed its check. With La, Al and Y, mean shifts from the blank were 0.165 V off, where predicting no shift gives 0.166, though the three came out in the measured order. From the stack with no layer, which wasn't the check's zero, they were 0.05 V off. The measured values were interpolated or scaled from other doses, and the other elements and quantities are unchecked at this one. Measured with Gd alone, in other stacks: about −0.35 V from a cap of unknown dose, though +0.11 V without the gate's silicon overlayer (Caraveo-Frescas et al., Applied Physics Letters, 2012).", "limits": "There is no silicon channel, gate metal or fixed charge, and the layer was put at the interface by hand. The potentials have no explicit long-range electrostatics. PET-MAD's energies favour large dipoles more than r²SCAN's do, so it probably exaggerates differences between layers. The slab's free faces can set its gap. The melt's height is fixed by an assumed volume for each oxide, which the added thickness mostly repeats.", "note": "This is one small glass. Its step scatters from glass to glass by 0.6 to 1.2 V, depending on the layer, so only the mean of many is a prediction. A state's shares are of its weight inside VASP's PAW spheres, and another division would give other shares.", "zero_of_the_shifts": "The blank only adds HfO₂ to HfO₂, which should shift nothing, yet its vacuum step lies 0.21 ± 0.05 V from that of the stack with no layer, for an unknown cause. So the zero of these shifts is unsure by about that much, and those from the blank were mostly more negative than the measured ones.", "threshold_shift_of_all_cells_V": {"mean": -0.266, "standard_error": 0.08, "cells": 127, "mean_from_the_stack_with_no_layer": -0.051}, "r2SCAN": {"vacuum_step_hafnia_less_silica_eV": -0.528, "slab_gap_eV": 3.763, "highest_filled_state_shares": {"O": 0.94, "Si": 0.0, "Hf": 0.06, "Gd": 0.0}, "lowest_empty_state_shares": {"O": 0.14, "Si": 0.01, "Hf": 0.68, "Gd": 0.17}, "threshold_shift_V": -0.532, "largest_force_left_eV_per_angstrom": 0.072, "dopants": {"Gd": {"effective_coordination_number": 5.02, "oxygen_bond_angstrom": 2.287, "share_of_its_oxygens_on_Si": 0.43, "share_of_its_oxygens_on_Hf": 0.95}}, "Si_O_Si_bridges": 41, "oxygens_on_one_Si": 14, "O_O_bonds": 0}, "structure_from_the_learned_potentials": {"cell_angstrom": [10.5, 10.5, 28.0], "elements": "O O Si O O O O Si Si O O Si O O O Si O O Si Si Si O O Si O O O Si O O Si Si O O O O O Si Si O O O Si Si O O Si O O Si O O O O O O O O O Si O Si Si O O O O Si Si O O Si Hf O O O Hf Hf O O O Hf O Hf O Hf Hf O O Hf Hf O O O O Hf O O O O Hf Hf O Hf Hf O O O O O O O O O Hf Hf Hf Hf O O O O O Hf O O Hf O O O O Hf O O O Hf Hf O O O Hf O O O O Gd O O Gd O Gd O O Gd", "tags": "1000101110101100011011011111001100111011010100010001010111100101000010001122121211112122222221222112121221121122111212221221111111121222112212211111111111", "positions_angstrom": [[2.538, 9.451, 12.41], [0.514, 7.755, 8.087], [7.578, 5.099, 6.126], [5.448, 2.96, 7.48], [10.414, 9.431, 11.573], [6.96, 9.418, 5.909], [8.434, 7.538, 11.51], [0.277, 6.232, 13.512], [3.046, 0.289, 9.592], [1.35, 4.02, 5.542], [8.234, 9.796, 13.011], [0.034, 3.964, 6.526], [1.816, 0.694, 10.584], [7.132, 5.315, 14.182], [3.249, 5.728, 5.772], [6.077, 6.374, 8.38], [7.47, 6.648, 5.552], [9.705, 6.282, 9.668], [1.235, 10.344, 11.84], [3.808, 7.034, 6.536], [8.262, 3.092, 11.357], [8.083, 4.661, 10.853], [5.039, 7.69, 5.707], [9.013, 2.411, 15.967], [1.561, 6.684, 12.603], [8.013, 9.901, 10.374], [7.663, 2.053, 10.217], [4.945, 5.141, 10.741], [6.71, 7.757, 7.813], [0.316, 5.029, 7.717], [7.915, 0.674, 9.369], [4.153, 9.676, 11.97], [4.504, 6.445, 7.91], [2.979, 3.756, 7.613], [1.014, 0.891, 13.051], [4.191, 9.994, 10.401], [9.923, 7.373, 14.331], [4.164, 3.02, 8.437], [8.96, 6.031, 11.063], [8.884, 0.846, 16.431], [4.05, 3.232, 5.289], [1.667, 5.928, 9.862], [5.555, 2.891, 5.874], [8.764, 9.153, 11.608], [9.461, 0.794, 8.72], [3.743, 1.508, 8.845], [9.966, 0.881, 7.19], [9.788, 2.746, 11.702], [0.534, 10.145, 6.878], [2.902, 4.169, 6.022], [2.411, 9.718, 8.617], [5.989, 6.121, 9.96], [6.595, 4.036, 5.362], [5.552, 4.682, 12.143], [0.008, 2.388, 6.914], [5.239, 3.476, 14.403], [3.681, 5.995, 11.262], [1.833, 4.178, 12.057], [5.285, 8.647, 12.414], [0.559, 6.25, 8.728], [9.084, 4.483, 5.96], [6.373, 4.096, 13.387], [1.488, 8.949, 7.532], [4.52, 3.892, 9.778], [8.576, 0.774, 6.38], [6.12, 1.372, 5.699], [6.996, 5.216, 7.661], [7.029, 0.372, 6.635], [2.12, 5.641, 11.415], [2.605, 8.134, 6.646], [6.599, 0.377, 8.259], [6.583, 7.89, 6.188], [0.568, 5.145, 16.779], [5.738, 10.041, 17.883], [6.519, 5.509, 22.703], [1.6, 0.261, 20.897], [5.59, 2.352, 16.151], [2.711, 9.008, 21.179], [0.698, 4.98, 14.531], [9.376, 3.76, 20.698], [7.548, 3.095, 16.331], [6.215, 9.88, 13.787], [2.908, 9.174, 18.851], [3.737, 3.712, 18.475], [4.076, 2.011, 22.667], [1.451, 1.706, 17.08], [0.124, 0.258, 22.284], [4.13, 0.262, 20.703], [9.325, 2.011, 22.658], [2.714, 2.011, 21.188], [7.961, 5.508, 21.175], [9.324, 5.514, 22.654], [6.52, 9.004, 22.703], [5.456, 2.46, 18.303], [1.268, 2.009, 22.711], [5.375, 0.255, 22.288], [4.127, 3.758, 20.704], [10.195, 3.082, 16.923], [4.668, 9.332, 15.115], [6.846, 3.756, 20.896], [2.639, 7.201, 18.106], [5.374, 7.256, 22.281], [0.491, 6.551, 18.237], [5.374, 3.757, 22.289], [7.962, 2.008, 21.181], [2.804, 1.948, 18.979], [2.095, 3.73, 17.166], [1.597, 3.759, 20.898], [4.612, 4.199, 16.728], [7.223, 7.138, 17.034], [9.374, 7.258, 20.692], [6.847, 0.257, 20.894], [3.009, 5.503, 19.057], [9.558, 8.818, 17.018], [0.614, 2.939, 13.203], [0.122, 3.759, 22.286], [5.748, 8.534, 16.631], [2.711, 5.511, 21.181], [1.266, 5.511, 22.705], [9.378, 0.263, 20.696], [4.375, 7.355, 17.28], [4.125, 7.256, 20.697], [6.519, 2.005, 22.707], [4.103, 0.291, 18.598], [6.296, 0.942, 15.039], [8.204, 8.959, 19.113], [9.138, 0.134, 18.453], [8.054, 5.589, 19.098], [2.243, 2.646, 14.609], [7.36, 2.985, 12.733], [1.167, 0.217, 15.726], [0.122, 7.258, 22.278], [0.499, 0.67, 18.379], [1.593, 7.259, 20.886], [4.077, 9.007, 22.654], [7.961, 9.008, 21.173], [8.064, 6.692, 15.229], [3.642, 1.221, 16.653], [6.845, 7.258, 20.886], [1.268, 9.006, 22.703], [8.983, 7.226, 18.345], [9.326, 9.009, 22.649], [4.075, 5.511, 22.659], [8.17, 1.804, 19.036], [7.203, 8.53, 14.992], [7.439, 3.678, 18.49], [2.186, 6.26, 16.3], [9.592, 2.513, 14.488], [3.008, 0.469, 14.526], [9.796, 5.561, 12.402], [9.76, 9.738, 15.134], [4.559, 0.485, 12.882], [9.191, 5.723, 16.547], [3.206, 4.531, 15.092]]}, "structure_after_r2SCAN": {"cell_angstrom": [10.5, 10.5, 28.0], "elements": "O O Si O O O O Si Si O O Si O O O Si O O Si Si Si O O Si O O O Si O O Si Si O O O O O Si Si O O O Si Si O O Si O O Si O O O O O O O O O Si O Si Si O O O O Si Si O O Si Hf O O O Hf Hf O O O Hf O Hf O Hf Hf O O Hf Hf O O O O Hf O O O O Hf Hf O Hf Hf O O O O O O O O O Hf Hf Hf Hf O O O O O Hf O O Hf O O O O Hf O O O Hf Hf O O O Hf O O O O Gd O O Gd O Gd O O Gd", "tags": "1000101110101100011011011111001100111011010100010001010111100101000010001122121211112122222221222112121221121122111212221221111111121222112212211111111111", "positions_angstrom": [[2.623, 9.309, 12.293], [0.514, 7.755, 8.087], [7.578, 5.099, 6.126], [5.448, 2.96, 7.48], [10.478, 9.289, 11.448], [6.96, 9.418, 5.909], [8.451, 7.451, 11.481], [0.339, 6.098, 13.453], [3.09, 0.267, 9.58], [1.35, 4.02, 5.542], [8.32, 9.708, 12.929], [0.034, 3.964, 6.526], [1.884, 0.651, 10.611], [7.181, 5.197, 14.155], [3.249, 5.728, 5.772], [6.077, 6.374, 8.38], [7.47, 6.648, 5.552], [9.72, 6.248, 9.66], [1.293, 10.196, 11.787], [3.808, 7.034, 6.536], [8.335, 3.004, 11.318], [8.128, 4.568, 10.802], [5.039, 7.69, 5.707], [9.132, 2.259, 15.848], [1.588, 6.604, 12.539], [8.054, 9.805, 10.301], [7.66, 1.973, 10.224], [4.992, 5.102, 10.742], [6.71, 7.757, 7.813], [0.316, 5.029, 7.717], [7.922, 0.621, 9.36], [4.246, 9.53, 11.851], [4.504, 6.445, 7.91], [2.979, 3.756, 7.613], [1.013, 0.681, 13.036], [4.258, 9.923, 10.298], [10.008, 7.24, 14.279], [4.164, 3.02, 8.437], [8.974, 5.947, 11.042], [8.998, 0.694, 16.307], [4.05, 3.232, 5.289], [1.704, 5.93, 9.821], [5.555, 2.891, 5.874], [8.82, 9.055, 11.526], [9.461, 0.794, 8.72], [3.743, 1.508, 8.845], [9.966, 0.881, 7.19], [9.868, 2.643, 11.616], [0.534, 10.145, 6.878], [2.902, 4.169, 6.022], [2.411, 9.718, 8.617], [6.018, 6.095, 9.956], [6.595, 4.036, 5.362], [5.603, 4.6, 12.126], [0.008, 2.388, 6.914], [5.335, 3.293, 14.325], [3.724, 5.951, 11.252], [1.863, 4.102, 11.949], [5.377, 8.492, 12.28], [0.559, 6.25, 8.728], [9.084, 4.483, 5.96], [6.446, 3.982, 13.344], [1.488, 8.949, 7.532], [4.536, 3.875, 9.771], [8.576, 0.774, 6.38], [6.12, 1.372, 5.699], [6.996, 5.216, 7.661], [7.029, 0.372, 6.635], [2.165, 5.58, 11.356], [2.605, 8.134, 6.646], [6.599, 0.377, 8.259], [6.583, 7.89, 6.188], [0.689, 4.996, 16.684], [5.859, 9.887, 17.728], [6.658, 5.342, 22.548], [1.739, 0.094, 20.742], [5.698, 2.173, 16.047], [2.85, 8.841, 21.024], [0.782, 4.84, 14.441], [9.516, 3.592, 20.543], [7.655, 2.914, 16.174], [6.3, 9.7, 13.687], [3.053, 9.026, 18.698], [3.856, 3.548, 18.348], [4.216, 1.844, 22.512], [1.562, 1.568, 17.024], [0.263, 0.091, 22.129], [4.269, 0.095, 20.548], [9.464, 1.844, 22.503], [2.853, 1.844, 21.033], [8.1, 5.341, 21.02], [9.463, 5.347, 22.499], [6.659, 8.837, 22.548], [5.543, 2.245, 18.19], [1.407, 1.842, 22.556], [5.514, 0.088, 22.133], [4.266, 3.591, 20.549], [10.308, 2.934, 16.81], [4.783, 9.139, 15.007], [6.985, 3.589, 20.741], [2.766, 7.05, 17.998], [5.513, 7.089, 22.126], [0.632, 6.398, 18.129], [5.514, 3.59, 22.134], [8.102, 1.841, 21.026], [2.916, 1.786, 18.841], [2.234, 3.582, 17.011], [1.736, 3.592, 20.743], [4.774, 4.048, 16.648], [7.355, 6.995, 16.947], [9.513, 7.091, 20.537], [6.986, 0.09, 20.739], [3.133, 5.334, 18.912], [9.698, 8.661, 16.903], [0.72, 2.783, 13.105], [0.261, 3.592, 22.132], [5.867, 8.351, 16.523], [2.85, 5.344, 21.026], [1.405, 5.344, 22.55], [9.517, 0.096, 20.541], [4.487, 7.174, 17.136], [4.264, 7.089, 20.542], [6.658, 1.838, 22.552], [4.255, 0.153, 18.467], [6.351, 0.769, 14.908], [8.323, 8.798, 18.975], [9.237, -0.02, 18.325], [8.199, 5.454, 18.972], [2.357, 2.524, 14.416], [7.461, 2.905, 12.703], [1.308, 0.096, 15.689], [0.261, 7.091, 22.124], [0.577, 0.554, 18.288], [1.732, 7.092, 20.732], [4.216, 8.84, 22.498], [8.1, 8.84, 21.018], [8.17, 6.551, 15.164], [3.773, 1.096, 16.526], [6.984, 7.091, 20.731], [1.408, 8.838, 22.548], [9.133, 7.078, 18.241], [9.465, 8.842, 22.494], [4.214, 5.344, 22.504], [8.279, 1.641, 18.896], [7.294, 8.354, 14.876], [7.548, 3.542, 18.332], [2.284, 6.136, 16.193], [9.715, 2.388, 14.372], [3.141, 0.329, 14.442], [9.817, 5.458, 12.365], [9.919, 9.61, 14.994], [4.678, 0.325, 12.763], [9.319, 5.57, 16.447], [3.339, 4.418, 14.987]]}, "run_times": ["melt and quench of 2 cells with the learned potential PET-MAD, 64 runs (154 atoms): 1,945 to 4,539 s each on 4 vCPUs (AMD EPYC, Intel Xeon).", "r²SCAN relaxation in VASP, 128 runs (154 atoms): 628 to 22,147 s each on 16 vCPUs (AMD EPYC, Intel Xeon).", "HSE06 single point in VASP, 4 runs (154 atoms): 990 to 1,889 s each on 16 vCPUs (AMD EPYC)."]}